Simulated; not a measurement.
{"formula": "CsCa(N3)3·H2O", "space_group": "P-1", "property": "band gap under pressure", "method": {"name": "r²SCAN, from cells of slightly less and more volume with the shape and atoms relaxed, at 0 K", "program": "dft", "known_error": "In our tests of r²SCAN on nine mostly stiff crystals without moments, the gap's dE/d ln V was on average 1.0 eV from the measured one and its dE/dP 7 meV per GPa, though a soft crystal's error per GPa can be many times that."}, "notes": ["The remaining notes are on the crystal's structure and ground state.", "r²SCAN makes azides too stable beside N₂. So an azide can seem stable though the real one would release energy by giving off N₂.", "The gap in r²SCAN is typically 20 to 30% too narrow, by our tests."], "caution": "Some of these results are doubtful; see the notes after them.", "values": {"gap_slope_with_pressure_meV_per_GPa": -25.8, "gap_slope_with_log_volume_eV": 0.42, "least_direct_gap_slope_with_log_volume_eV": 0.32, "hydrostatic_bulk_modulus_GPa": 16.2}, "structure": {"cell": {"a": 6.835, "b": 7.569, "c": 8.793, "alpha": 71.24, "beta": 82.72, "gamma": 80.39}, "sites": [["Cs", "2i", 0.2424, 0.1806, 0.0956], ["Ca", "2i", 0.3097, 0.1871, 0.6], ["O", "2i", 0.1075, 0.4019, 0.7208], ["N", "2i", 0.0408, 0.8172, 0.4472], ["N", "2i", 0.1852, 0.8664, 0.4661], ["N", "2i", 0.2297, 0.6192, 0.893], ["N", "2i", 0.2559, 0.7743, 0.8705], ["N", "2i", 0.2799, 0.9313, 0.8504], ["N", "2i", 0.3077, 0.436, 0.3387], ["N", "2i", 0.3326, 0.9187, 0.4826], ["N", "2i", 0.3905, 0.5704, 0.2908], ["N", "2i", 0.4709, 0.7044, 0.2421], ["H", "2i", 0.026, 0.5419, 0.3113], ["H", "2i", 0.1565, 0.4909, 0.7612]], "relaxed_in": "r²SCAN", "starting_structure": "a measured one from the Crystallography Open Database"}, "ground_state": {"method": "r²SCAN", "program": "dft", "energy_above_hull_meV_per_atom": 206, "band_gap_eV": 4.5, "magnetic_order": "none"}, "notes_on_the_results": {"notes": ["With 2% less and more volume (steps of 0.02 in ln V), and the shape and atoms relaxed, the pressure changes by +0.34 and −0.30 GPa, which is a bulk modulus of 16.2 GPa. Each 1% of volume changes a by 0.24%, b by 0.17% and c by 0.56%, and the angles too.", "The r²SCAN gap changes by −9 meV when squeezed and by +8 meV when stretched, so dE/d ln V is 0.42 eV and dE/dP is −25.8 meV per GPa.", "The least direct gap changes by −8 meV when squeezed and by +5 meV when stretched, so its dE/d ln V is 0.32 eV and its dE/dP is −19.6 meV per GPa.", "A slope of under 1 eV in the volume is within the method's error, so even its sign is unsure."]}, "run_times": {"this_property": ["r²SCAN relaxation in a fixed cell, 9 runs (28 atoms, 100 k-points): from 32 s (4 steps) to 73 s (8 steps) on 16 vCPUs, summing to 7.6 min.", "r²SCAN single point with band energies, 3 runs (28 atoms, 24 k-points): from 13 s to 21 s (both of those: bands at 54 k-points) on 16 vCPUs, summing to 53 s.", "Together these used 2.3 vCPU-hours."]}}